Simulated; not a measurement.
{"formula": "Ca2YSbO6", "space_group": "R3", "property": "piezoelectric response", "method": {"name": "r²SCAN, from the Berry phases and stresses of strained cells, the Born charges and the vibrations at Γ, at 0 K", "program": "dft", "known_error": "In our tests of r²SCAN on three crystals like wurtzite, d₃₃ was 2 to 20% from the measured one, and a soft crystal's coefficients, or those whose electrons' and atoms' parts largely cancel, can be much further off."}, "notes": ["The coefficients are the independent ones of one domain, in Voigt's notation, with x along a and y in the plane of a and b. e is for a held strain, and d for a free crystal. Both change sign in the inverted crystal.", "The values leave out spin–orbit coupling.", "The remaining notes are on the crystal's structure and ground state.", "The gap in r²SCAN is typically 20 to 30% too narrow, by our tests."], "structure": {"cell": {"a": 5.688, "c": 14.411}, "sites": [["Ca", "3a", 0, 0, 0], ["Ca", "3a", 0, 0, 0.4979], ["Y", "3a", 0, 0, 0.2253], ["Sb", "3a", 0, 0, 0.7195], ["O", "9b", 0.0085, 0.4051, 0.4576], ["O", "9b", 0.0816, 0.711, 0.2993]], "relaxed_in": "r²SCAN", "starting_structure": "a calculated one from the Alexandria database"}, "values": {"largest_longitudinal_e_C_per_m2": 1.54, "largest_longitudinal_d_pC_per_N": 12.7, "largest_shear_d_pC_per_N": 11.7, "size_of_hydrostatic_d_pC_per_N": 5.7, "largest_longitudinal_g_mV_m_per_N": 77.4, "largest_thickness_coupling_k2_percent": 8.7, "largest_shear_thickness_coupling_k2_percent": 5.9, "largest_clamped_film_e31f_C_per_m2": 0.96, "largest_harvesting_figure_GPa": 5.9, "e_C_per_m2": {"e11": -0.07, "e14": 0.04, "e15": 0.38, "e22": 0.02, "e31": -0.1, "e33": 1.54}, "d_pC_per_N": {"d11": -0.1, "d14": 0.4, "d15": 4.7, "d22": 0.0, "d31": -3.5, "d33": 12.7}, "elastic_constants_GPa": {"C11": 265, "C12": 116, "C13": 96.3, "C33": 174, "C44": 81.5, "C14": -5.8, "C15": -9.6}}, "ground_state": {"method": "r²SCAN", "program": "dft", "energy_above_hull_meV_per_atom": 22, "magnetic_order": "none"}, "notes_on_the_results": {"notes": ["The longitudinal e is largest in size along c, at +1.54 C/m². Of that, +0.08 comes from the electrons with the atoms held, and +1.46 from the atoms' shifts, to which the vibration at 161 cm⁻¹ (67% Ca, 12% Sb and 11% O, by kinetic energy) gives +0.85.", "A plate's most nearly longitudinal thickness vibration has a coupling k² of up to 8.7%, with the plate's normal along c. Along it, the static permittivity with the cell held is 16.2, and the stiffness against stretching is 174 GPa. A shear thickness vibration's k² is up to 5.9%, with the normal along (x, y, z) = (0.21, 0.57, 0.79). Its motion is along (x, y, z) = (−0.24, −0.64, 0.73), with an e of 0.70 C/m² in size and a stiffness at zero field of 59.6 GPa. The static permittivity along that normal is 14.8.", "In a film that its substrate holds in the plane, the transverse coefficient e₃₁,f, which is the charge on its faces for a stretch in the plane, is up to 0.96 C/m² in size, with the film's normal along (x, y, z) = (−0.07, 0.00, 1.00). With that normal, e₃₁,f is −0.96 C/m² for a stretch along (x, y, z) = (−0.16, 0.99, −0.01), against −0.94 for one across that. Of the −0.96, −0.08 comes from the electrons with the atoms held, and −0.88 from the atoms' shifts, to which the vibration at 161 cm⁻¹ (67% Ca, 12% Sb and 11% O, by kinetic energy) gives −0.67. The harvesting figure e₃₁,f²/ε is up to 5.9 GPa, with the normal along (x, y, z) = (−0.07, 0.00, 1.00), where the film's relative permittivity is 17.7.", "In size, the largest longitudinal d is 12.7 pC/N, along c. The largest voltage coefficient g of a plate with electrodes on its faces, which is d over the free crystal's permittivity, both along its normal, is 77.4 mV m/N, along c. The largest shear coefficient of any cut is 11.7 pC/N in size, with the field along (x, y, z) = (0.64, 0.00, 0.77), and the shear in a plane that contains the field. The hydrostatic coefficient, which is the polarisation that an equal pressure on all sides gives, is 5.7 pC/N in size. For a field along the polar axis, in whichever sense gives the larger result, the least of the three principal strain coefficients is −3.5 pC/N.", "The remaining notes are on the crystal's structure and ground state.", "The crystal lies 22 meV per atom above another structure of this formula, one from our own calculations in space group P2_1/c."]}, "run_times": {"this_property": ["r²SCAN DFPT Γ-point phonons, permittivity and Born charges with their ground state (10 atoms, 4×4×4 k-mesh, further k-points of its own for the field's response): 21 s on 16 vCPUs (Intel Xeon).", "r²SCAN single point with Berry-phase polarisation, 5 runs (10 atoms, 5×5×5 k-mesh): 21 to 39 s each on 4 vCPUs (Intel Xeon), summing to 3.0 min.", "Together these used 17 vCPU-minutes."]}}